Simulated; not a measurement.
{"formula": "CeTe3", "space_group": "Cmcm", "property": "relaxed structure and ground state", "method": {"name": "rev-vdW-DF2", "program": "VASP 6.6.1", "in_general": "The crystal is relaxed with density functional theory in VASP, a plane-wave PAW code, using rev-vdW-DF2, a nonlocal van der Waals functional, with spin. DFT starts from a learned potential's guess (PET-MAD or PET-OMat) where that lies near the starting structure, and from the starting structure too where the guess goes far. A few collinear magnetic orders are tried wherever a moment survives, and the relaxation keeps the starting symmetry unless such an order lowers it. All this is at 0 K, for perfectly ordered crystals, without zero-point energy, spin–orbit coupling or a Hubbard U. VASP gives the energies, forces and stresses, and our own optimiser moves the atoms and the cell, with the stress corrected for the finite cutoff.", "caveats": ["A partly filled f shell can have several states, which VASP didn't search, so this one may not be the lowest. We haven't tested this functional against measurements on such crystals.", "The ground state's runs didn't search the filling of the open d or f shell, so a state of lower energy, perhaps with a gap, may have been missed."]}, "notes": ["Ce's 4f electrons are in the valence. Functionals often place such levels poorly, and we haven't tested rev-vdW-DF2 on them.", "A partly filled f shell can have several states, which VASP didn't search, so this one may not be the lowest. We haven't tested this functional against measurements on such crystals."], "values": {"volume_Å3_per_atom": 30.92, "density_g_per_cm3": 7.02, "formation_energy_eV_per_atom": -0.989, "band_gap_eV": 0.0, "magnetic_order": "antiferromagnetic", "net_spin_moment_μB_per_formula_unit": 0.0, "largest_atomic_spin_moment_μB": 0.77}, "structure": {"cell": {"a": 4.404, "b": 25.477, "c": 4.41}, "sites": [["Ce", "4c", 0, 0.168, 0.25], ["Te", "4c", 0, 0.2964, 0.25], ["Te", "4c", 0, 0.5716, 0.25], ["Te", "4c", 0, 0.9286, 0.25]], "relaxed_in": "rev-vdW-DF2", "starting_structure": "a calculated one from the Materials Project", "before_relaxation": {"space_group": "Cmcm", "cell": {"a": 4.391, "b": 26.255, "c": 4.393}, "sites": [["Ce", "4c", 0, 0.1689, 0.25], ["Te", "4c", 0, 0.2951, 0.25], ["Te", "4c", 0, 0.5741, 0.25], ["Te", "4c", 0, 0.9261, 0.25]]}}, "notes_on_the_results": {"notes": ["Relaxed CeTe₃: space group Cmcm, 8 atoms in the primitive cell, 30.92 Å³ per atom, 7.02 g/cm³", "Neighbours: Ce has 9 Te (4 at 3.25, 1 at 3.27 and 4 at 3.30 Å). Te1 has 5 Ce (4 at 3.25 and 1 at 3.27 Å). Te2 has 4 Te at 3.12 Å and 2 Ce at 3.30 Å. Te3 has 4 Te at 3.12 Å and 2 Ce at 3.30 Å.", "The strongest bonds, judged by their lengths, form layers, and the shortest contact between those is Te–Te at 4.25 Å.", "Formation energy: −0.989 eV per atom, from fcc Ce (space group Fm-3m) and trigonal Te (space group P3_121).", "Magnetism: antiferromagnetic, with no net moment. Spins are parallel out to 4.41 Å, and opposed in all of the Ce–Ce pairs at 5.21 Å and in none at 6.23 Å. The spins form alternating (010) layers, 4.2 to 8.6 Å apart. The pairs that Te bridges at over 140° are Ce–Te–Ce at 6.23 Å (148°), all parallel. The moments within atomic spheres, whose radii are about 0.4 of each atom's shortest bond and so grow with it, are Ce ±0.77 μB.", "This is the lowest state found from nine collinear starts. On the structure to which parallel spins first relaxed, rougher runs with fewer k-points give the states these energies in meV per Ce, by the share of Ce–Ce pairs that are opposed: this order (none at 4.32 Å, none at 4.43 Å, all at 5.18 Å, none at 6.19 Å and all at 8.66 Å), −24; none at 4.32 Å, none at 4.43 Å, all at 5.18 Å, none at 6.19 Å and none at 8.66 Å, −23; none at 4.32 Å, none at 4.43 Å, none at 5.18 Å, none at 6.19 Å and all at 8.66 Å, −22; all at 4.32 Å, all at 4.43 Å, half at 5.18 Å, none at 6.19 Å and half at 8.66 Å, −7.0; parallel, 0; none at 4.32 Å, all at 4.43 Å, half at 5.18 Å, all at 6.19 Å and none at 8.66 Å, +6.5. With each relaxed and with the full k-points, this state lies 8.6 meV per Ce below parallel spins. The list leaves out further states, from +6.5 up.", "Band gap (rev-vdW-DF2): none, so it is a metal. The density of states at the Fermi level, averaged over about 0.1 eV, is 1.28 per eV per atom."]}, "run_times": {"this_calculation": ["VASP, rev-vdW-DF2 single point, 8 runs (8 atoms): from 40 s (96 k-points, light settings) to 7.1 min (243 k-points, spin-polarised) on 16 vCPUs, summing to 24 min.", "VASP, rev-vdW-DF2 single point, 6 runs (16 atoms, spin-polarised, light settings): from 2.6 min (50 k-points) to 16 min (48 k-points) on 32 vCPUs, summing to 43 min.", "The learned potential PET-OMat, finite-difference Hessian to precondition DFT's relaxation, 3 runs (8 atoms): 7 to 9 s each on 4 vCPUs (Intel Xeon), summing to 24 s.", "VASP, rev-vdW-DF2 relaxation, 4 runs (8 atoms, spin-polarised): from 18 min (243 k-points, 4 steps) to 46 min (243 k-points, 6 steps) on 16 vCPUs, summing to 1.8 h.", "VASP, rev-vdW-DF2 single point with band energies (8 atoms, 243 k-points, bands at 96 k-points, spin-polarised): 5.2 min on 16 vCPUs (AMD EPYC).", "Together these used 60 vCPU-hours."]}}